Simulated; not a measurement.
{"material": "amorphous HfSiO₄", "defect": "Ca in place of Hf", "method": "These results are calculated by density functional theory, in the hybrid HSE06 unless a key names another functional. The film is modelled by 6 periodic cells, with no surface, which were chosen from 8 for a low energy, a wide gap and few dangling bonds. First the learned potential PET-MAD-S 1.6 quenched them from the melt at about 70 K/ps, with springs to keep hot anions from pairing. r²SCAN then aged each by keeping whichever of over 100 local disturbances lowered it, and r²SCAN+rVV10 relaxed it to zero stress. Plain r²SCAN then relaxed its atoms once more. Each site is a random Hf atom of a cell. The film only relaxes about the defect, and isn't melted or annealed with it, so an impurity that was there during growth may be bonded otherwise. Our plane-wave PAW DFT code relaxed each charge at fixed volume and spin, first in r²SCAN (500 eV) from distorted starts and from the neighbouring charges' structures, and then in HSE06 (450 eV) from the best of those, at Γ. Spin–orbit coupling and zero-point motion are left out. Charged cells have Kumagai and Oba's correction, and vertical levels that of Gake et al., both in our own code, with the film's dielectric constants from perturbation theory in r²SCAN, at Γ in one to three of its cells.", "known_error": "In our tests, mostly on vacancies, H and main-group guests in oxides and nitrides, a site's thermodynamic level in HSE06 moved by 0.05 eV in VASP at the same structures (root mean square), by 0.2 in a cell four times as large, and by 0.2 with 60% more starts, which moved a mean of six sites by 0.1. Most hardly moved, and a few by 1 eV or more. Those starts moved HSE06's vertical levels by 0.4 eV, and formation energies in both HSE06 and r²SCAN by 0.2, apart from two sites in Si₃N₄. Where we compared them, HSE06's gaps of such cells lay from about 1.5 eV under measured ones (SiO₂ and AlN) to about 1 over (Nb₂O₅), so whether a level near an edge is in a real film's gap isn't settled.", "check_against_measurements": "In HSE06, eleven vertical levels in amorphous oxides were 0.9 eV from measured absorption, photoemission and detrapping energies (root mean square), which misses our bar of 0.6, though an absorption also has the attraction that these leave out. The error in a change was 1.2 eV, against 2.1 for predicting none. HSE06's thermodynamic levels in two silicate glasses failed against redox potentials in melts: under 80% of pairs were in order, and changes were worse than predicting none. A melt compensates each charge and these cells don't, and the errors follow the defect's charge, by about 1 eV for each unit.", "definitions": "A level is the Fermi level at which two relaxed charges are equal in energy, whatever barrier lies between them. A vertical level keeps the atoms of its first charge, and has no attraction between electron and hole. Each method's edges are its own highest filled and lowest empty levels of the same cell with nothing added. They can be tail states, and they and the film's own traps can lie on the miscoordinated atoms that a fast quench leaves. U is the level at which a charge gains an electron less that at which it loses one. It is given only at sites where every carrier is on or beside the defect, and the spin on the Ca changes in both steps with no bond between anions made or broken, so its mean needn't be the difference of the mean levels. A carrier counts as spread if under about half of it lies in a sphere of 15 atoms' volume. So small a cell can't hold a shallow, hydrogen-like state. A state with no unpaired electron is spin-restricted. Each method has its own state of each charge, which is the lowest that it found, except that one with a spread carrier has to be 0.7 eV lower to count, and one with a carrier trapped elsewhere 0.5 eV. Charges that weren't tried can be lower, as the film itself can trap further carriers. A bond is any contact within 0.45 Å of the covalent radii's sum that no third atom bridges at over 80°. Formation energies have the Fermi level at the method's own valence edge, and exchange atoms with fcc Ca and hcp Hf. They leave out what the glass itself gained, where undoing the defect shows a gain. If the Ca held all the change, its formal valence would be the charge plus 4. An atom's spin or share is that in its Voronoi cell.", "charges_tried": ["0", "−1", "−2"], "site": "2 of 6", "place_angstrom": [3.73, 6.86, 9.02], "bonds_of_the_Hf_that_was_there_in_r2scan": "O at 1.92, O at 2.15, O at 2.16, O at 2.25, O at 2.27, O at 2.32, O at 2.43, O at 2.53 Å", "the_host_cells_atoms_by_number_of_bonds_in_r2scan": {"Hf": {"5": 3, "6": 8, "7": 5, "8": 2}, "O": {"2": 35, "3": 32, "4": 5}, "Si": {"4": 18}}, "structure_before_relaxing_made_from_the_r2scan_host": {"lattice_angstrom": [[11.216, -0.168, -0.146], [-0.168, 11.274, -0.493], [-0.139, -0.49, 11.715]], "positions_angstrom": {"Hf1": [1.93, 1.25, 8.39], "Hf2": [2.91, 9.06, 1.54], "Hf3": [10.09, 8.39, 4.92], "Hf4": [0.16, 4.84, 1.02], "Hf5": [9.53, 5.81, 10.0], "Hf6": [2.87, 10.13, 9.76], "Hf7": [6.29, 4.38, 2.33], "Hf8": [10.75, 9.46, 1.72], "Hf9": [5.75, 0.67, 1.84], "Hf10": [1.45, 8.65, 7.02], "Hf11": [9.83, 2.53, 3.53], "Hf12": [9.43, 9.12, 8.58], "Hf13": [6.83, 5.53, 8.17], "Hf14": [1.08, 7.36, 10.75], "Hf15": [6.08, 7.21, 0.32], "Hf16": [0.97, 0.13, 5.03], "Hf17": [6.47, 8.53, 9.3], "O18": [9.74, 5.62, 2.14], "O19": [7.27, 0.01, 6.18], "O20": [1.06, 9.47, 5.3], "O21": [1.35, 10.7, 2.19], "O22": [5.61, 6.73, 10.04], "O23": [9.31, 8.12, 2.23], "O24": [11.22, 6.27, -0.28], "O25": [7.49, 9.39, 7.6], "O26": [4.58, 8.04, 1.12], "O27": [2.6, 1.83, 1.89], "O28": [9.45, 2.21, 8.17], "O29": [4.78, 4.81, 3.42], "O30": [7.71, 4.03, 3.76], "O31": [6.89, 4.81, 6.34], "O32": [3.09, 2.79, 7.92], "O33": [0.94, 1.02, 6.74], "O34": [7.64, 3.45, 0.33], "O35": [2.51, 5.75, 4.5], "O36": [10.19, -0.3, 8.95], "O37": [7.93, 9.89, 9.94], "O38": [8.47, 1.25, 4.09], "O39": [7.17, 4.47, 9.86], "O40": [9.7, 3.88, 11.03], "O41": [3.83, 0.64, 9.33], "O42": [7.16, 6.43, 2.04], "O43": [5.62, 9.14, 5.75], "O44": [0.48, 1.97, 9.48], "O45": [6.55, 2.37, 5.43], "O46": [9.89, 2.95, 1.48], "O47": [4.76, 4.96, 8.35], "O48": [11.25, 4.01, 7.08], "O49": [0.69, 6.78, 6.68], "O50": [2.0, 0.77, -0.49], "O51": [8.05, 7.11, 8.97], "O52": [5.71, 2.35, 10.27], "O53": [11.26, 1.35, 3.76], "O54": [1.95, -0.84, 8.53], "O55": [7.51, 0.28, 1.08], "O56": [3.42, 7.96, 6.87], "O57": [9.55, 10.2, 0.39], "O58": [0.28, 7.05, 3.86], "O59": [8.51, 6.8, -0.02], "O60": [8.97, 4.82, 8.13], "O61": [2.76, 0.8, 4.42], "O62": [4.92, 6.66, 5.15], "O63": [4.0, 4.26, 5.93], "O64": [10.4, 7.92, 9.88], "O65": [4.52, 8.95, 9.31], "O66": [2.79, 6.28, 10.58], "O67": [2.41, 8.95, 11.32], "O68": [0.91, 8.43, 1.08], "O69": [9.02, 3.35, 5.86], "O70": [3.8, 10.9, 1.83], "O71": [0.2, 5.91, 9.16], "O72": [5.77, 7.29, 7.58], "O73": [6.1, 0.27, 3.76], "O74": [1.98, 8.13, 9.0], "O75": [10.45, 9.96, 3.64], "O76": [1.57, 5.7, 2.08], "O77": [9.32, 1.36, 10.7], "O78": [4.89, 0.57, -0.14], "O79": [2.42, 5.34, 7.86], "O80": [9.3, 6.49, 4.73], "O81": [10.82, 4.25, 3.93], "O82": [3.54, 2.85, -0.38], "O83": [6.97, 9.04, -0.13], "O84": [8.25, 8.99, 5.14], "O85": [5.72, 2.57, 1.97], "O86": [-0.79, 8.85, 7.06], "O87": [5.74, 5.06, 0.31], "O88": [2.63, 7.98, 3.17], "O89": [1.11, 3.29, 0.37], "Si90": [7.08, 0.92, 4.85], "Si91": [2.23, 2.15, 0.32], "Si92": [10.29, 5.73, 3.76], "Si93": [9.19, 3.06, 0.0], "Si94": [7.47, 3.69, 5.36], "Si95": [4.91, 7.8, 6.26], "Si96": [8.21, -0.95, 0.35], "Si97": [8.7, 6.79, 1.59], "Si98": [3.6, 4.21, 7.48], "Si99": [6.42, 3.61, 10.97], "Si100": [4.05, 5.35, 4.75], "Si101": [7.13, 9.71, 6.02], "Si102": [10.17, 1.27, 9.29], "Si103": [1.81, 6.64, 3.36], "Si104": [4.61, 1.87, -1.09], "Si105": [2.7, 0.56, 2.85], "Si106": [0.77, 5.55, 7.69], "Si107": [9.69, 3.58, 7.34], "Ca108": [3.73, 6.86, 9.02]}}, "gap_in_hse06_ev": 6.01, "gap_in_r2scan_ev": 4.84, "levels": [{"charges": "0/−1", "above_valence_edge_in_hse06_ev": 1.56, "below_conduction_edge_in_hse06_ev": 4.45, "above_valence_edge_in_r2scan_ev": 0.55, "notes_on_hse06": ["Here the spin changes on the atoms beside the Ca, and hardly on the Ca itself."]}, {"charges": "−1/−2", "above_valence_edge_in_hse06_ev": 0.98, "below_conduction_edge_in_hse06_ev": 5.03, "above_valence_edge_in_r2scan_ev": 0.3, "notes_on_hse06": ["Here the spin changes on the atoms beside the Ca, and hardly on the Ca itself."]}, {"charges": "0/−2", "above_valence_edge_in_hse06_ev": 1.27, "below_conduction_edge_in_hse06_ev": 4.74, "above_valence_edge_in_r2scan_ev": 0.42}], "vertical_levels": [{"from_charge": "−1", "to_charge": "−2", "above_valence_edge_in_hse06_ev": 2.92, "below_conduction_edge_in_hse06_ev": 3.09}], "states_in_hse06": [{"charge": "0", "unpaired_electrons": 0, "carriers": "on or beside the defect", "lowest_of_the_charges_tried_at_fermi_levels": "below 1.27 eV", "formation_energy_in_r2scan_ev": 4.57, "bonds_of_the_added_Ca": "O at 2.31, O at 2.38, O at 2.38, O at 2.46, O at 2.47, O at 2.51, O at 2.55, O at 2.57 Å", "new_bonds_between_anions": ["O66–O67 at 1.46 Å"], "other_minima": [{"uncorrected_energy_over_this_in_hse06_ev": -0.48, "unpaired_electrons": 0, "carriers": "some trapped elsewhere in the film"}, {"uncorrected_energy_over_this_in_hse06_ev": 0.34, "unpaired_electrons": 0}, {"uncorrected_energy_over_this_in_hse06_ev": 0.74, "unpaired_electrons": 2, "carriers": "some trapped elsewhere in the film"}], "unpaired_electrons_tried_in_either_method": [0, 2], "starts": {"HSE06": 4, "r²SCAN": 33}, "largest_force_ev_per_angstrom": 0.031, "relaxed_positions_of_atoms_that_moved_over_0.15_angstrom": {"Hf5": [9.36, 5.72, 10.0], "Hf8": [10.75, 9.63, 1.72], "Hf14": [0.73, 7.45, 10.69], "Hf15": [6.18, 7.42, 0.54], "Hf17": [6.34, 8.59, 9.13], "O20": [0.92, 9.46, 5.35], "O21": [1.41, 10.65, 2.34], "O22": [5.67, 7.11, 10.29], "O23": [9.53, 8.1, 2.17], "O26": [4.69, 8.0, 1.54], "O27": [2.66, 1.79, 2.03], "O37": [7.81, 9.64, 10.1], "O39": [7.22, 4.63, 9.9], "O41": [3.71, 0.8, 9.41], "O42": [7.29, 6.46, 2.13], "O44": [0.5, 1.82, 9.53], "O47": [4.89, 4.85, 8.4], "O49": [0.8, 6.74, 6.76], "O50": [2.06, 0.61, -0.26], "O51": [8.02, 7.06, 8.82], "O52": [5.58, 2.57, 10.29], "O54": [2.05, -0.75, 8.42], "O55": [7.52, 0.49, 0.96], "O56": [3.35, 8.08, 6.82], "O57": [9.58, 10.46, 0.45], "O63": [4.02, 4.39, 5.99], "O64": [10.15, 7.89, 9.98], "O65": [4.58, 9.36, 9.02], "O66": [2.83, 7.28, 11.24], "O67": [3.16, 8.7, 11.21], "O68": [0.92, 8.8, 0.78], "O74": [1.74, 8.38, 9.15], "O79": [2.41, 5.22, 8.06], "O82": [3.43, 2.88, -0.25], "O83": [7.13, 9.18, 0.63], "O87": [5.79, 5.21, 0.36], "O88": [2.45, 7.99, 3.14], "O89": [1.03, 3.13, 0.51], "Si91": [2.22, 2.06, 0.47], "Si96": [8.19, -0.89, 0.51], "Si99": [6.4, 3.77, 10.98], "Si104": [4.55, 2.01, -1.03]}}, {"charge": "−1", "unpaired_electrons": 1, "carriers": "on or beside the defect", "formation_energy_in_r2scan_ev": 5.13, "correction_included_in_hse06_ev": 0.21, "bonds_of_the_added_Ca": "O at 2.20, O at 2.24, O at 2.33, O at 2.35, O at 2.37 Å", "atoms_with_most_spin": [{"atom": "O74", "spin": 0.76, "from_the_added_atom_angstrom": 2.3, "bonds": "Hf at 2.13, Hf at 2.20, Ca at 2.33 Å"}, {"atom": "O49", "spin": 0.12, "from_the_added_atom_angstrom": 4.0, "bonds": "Si at 1.60, Hf at 2.04 Å"}, {"atom": "O67", "spin": 0.1, "from_the_added_atom_angstrom": 3.1, "bonds": "Hf at 2.03, Hf at 2.11, Hf at 2.15 Å"}], "other_minima": [{"uncorrected_energy_over_this_in_hse06_ev": 0.13, "unpaired_electrons": 1, "carriers": "some trapped elsewhere in the film"}], "unpaired_electrons_tried_in_either_method": [1], "starts": {"HSE06": 4, "r²SCAN": 15}, "largest_force_ev_per_angstrom": 0.044, "relaxed_positions_of_atoms_that_moved_over_0.15_angstrom": {"Hf2": [2.87, 8.97, 1.35], "Hf4": [0.73, 5.19, 0.4], "Hf5": [9.23, 5.6, 10.01], "Hf6": [3.13, 10.28, 9.92], "Hf12": [9.44, 9.28, 8.46], "Hf14": [0.76, 7.46, 10.64], "O24": [10.74, 6.62, -0.3], "O26": [4.42, 7.82, 0.89], "O27": [2.78, 1.84, 1.98], "O32": [3.09, 2.59, 7.7], "O33": [1.03, 0.73, 6.78], "O34": [7.82, 3.51, 0.33], "O36": [10.18, -0.17, 8.78], "O40": [9.93, 3.82, 11.11], "O41": [3.84, 0.82, 9.39], "O43": [5.76, 9.06, 5.6], "O46": [9.84, 2.63, 1.6], "O47": [4.81, 4.64, 8.37], "O49": [0.91, 6.75, 6.83], "O50": [2.11, 0.78, -0.33], "O53": [11.33, 1.34, 3.92], "O54": [2.1, -0.98, 8.77], "O55": [7.44, 0.36, 0.97], "O56": [3.46, 8.32, 6.64], "O59": [8.29, 6.66, 0.03], "O60": [8.82, 4.81, 8.03], "O61": [2.87, 0.59, 4.38], "O64": [10.57, 8.47, 9.81], "O65": [4.77, 9.35, 9.32], "O66": [1.9, 5.7, 11.09], "O67": [2.5, 8.67, 10.98], "O68": [0.9, 8.52, 0.94], "O70": [3.82, 10.79, 1.66], "O71": [-0.05, 5.93, 9.16], "O74": [2.01, 7.61, 8.92], "O78": [4.87, 0.73, -0.11], "O79": [2.3, 5.0, 8.09], "O81": [10.74, 4.24, 4.08], "O82": [3.54, 2.99, -0.31], "O84": [8.39, 9.12, 5.1], "O88": [2.57, 8.0, 3.03], "Si93": [9.38, 3.01, 0.12], "Si99": [6.58, 3.64, 11.04], "Si104": [4.63, 2.05, -1.05], "Ca108": [3.59, 6.11, 9.75]}}, {"charge": "−2", "unpaired_electrons": 0, "lowest_of_the_charges_tried_at_fermi_levels": "above 1.27 eV", "formation_energy_in_r2scan_ev": 5.42, "correction_included_in_hse06_ev": 0.7, "bonds_of_the_added_Ca": "O at 2.24, O at 2.36, O at 2.38, O at 2.42, O at 2.45, O at 2.70, O at 2.73, O at 2.85 Å", "unpaired_electrons_tried_in_either_method": [0], "starts": {"HSE06": 3, "r²SCAN": 12}, "largest_force_ev_per_angstrom": 0.027, "relaxed_positions_of_atoms_that_moved_over_0.15_angstrom": {"Hf4": [0.94, 5.18, 0.16], "Hf14": [0.9, 7.54, 10.72], "O18": [9.61, 5.55, 2.2], "O24": [10.92, 6.59, -0.23], "O32": [3.19, 2.66, 7.74], "O34": [7.85, 3.57, 0.29], "O35": [2.51, 5.69, 4.35], "O40": [10.0, 3.9, 11.05], "O46": [9.83, 2.71, 1.57], "O47": [4.83, 4.76, 8.33], "O50": [2.05, 0.67, -0.37], "O56": [3.37, 8.09, 6.74], "O64": [10.27, 7.98, 9.82], "O65": [4.61, 9.2, 9.23], "O66": [2.1, 5.89, 10.93], "O67": [2.62, 8.76, 11.22], "O68": [0.92, 8.62, 0.99], "O74": [1.83, 8.23, 9.02], "O77": [9.46, 1.41, 10.75], "O79": [2.36, 5.13, 7.95], "O81": [10.75, 4.24, 4.09], "Si93": [9.43, 3.12, 0.08], "Ca108": [3.61, 6.7, 9.22]}}]}